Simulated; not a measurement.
{"formula": "Sr2AgF8", "space_group": "Immm", "property": "effective masses", "method": {"name": "r²SCAN without spin–orbit coupling or phonons, as the bare bands' conductivity masses, averaged over each edge's carriers at 300 K", "program": "The DFT code and BoltzTraP2 26.3.1"}, "notes": ["A carrier's mass is the harmonic mean over directions.", "The distance to the next band is the least at one k-point, among the states within 0.1 eV of the edge.", "The moments are held in their order, which a real crystal may have lost at 300 K. Another order, even of nearly the same energy, can halve or double a heavy mass.", "Values are capped at 50 mₑ. A heavier mass is only rough, and the interpolation's noise can make it far too light.", "The remaining notes are on the crystal's structure and ground state.", "Where the moments lie on non-metals, the gap in r²SCAN can be far narrower than a hybrid functional's.", "r²SCAN can choose the wrong magnetic order, or give one to a crystal that really has none."], "caution": "Some of these results are doubtful; see the notes after them.", "structure": {"cell": {"a": 4.442, "b": 5.129, "c": 12.724}, "sites": [["Ag", "2a", 0, 0, 0], ["Sr", "4i", 0, 0, 0.3171], ["F", "4h", 0, 0.1942, 0.5], ["F", "4j", 0.5, 0, 0.2148], ["F", "8l", 0, 0.2471, 0.1154]], "relaxed_in": "r²SCAN", "starting_structure": "a calculated one from the Alexandria database"}, "values": {"electron_mass_mₑ": 5.3, "electron_masses_by_direction_mₑ": {"along b": 1.8, "along c": "over 50", "along a": "over 50"}, "electron_density_of_states_mass_mₑ": 12, "effective_density_of_conduction_states_at_300_K_per_cm3": 1e+21, "distance_to_the_next_conduction_band_of_its_spin_eV": 0.6, "hole_mass_mₑ": 24, "hole_masses_by_direction_mₑ": {"along b": 10, "along a": "over 50", "along c": "over 50"}, "hole_density_of_states_mass_mₑ": 17, "effective_density_of_valence_states_at_300_K_per_cm3": 1.8e+21, "distance_to_the_next_valence_band_of_its_spin_eV": 0.02}, "ground_state": {"method": "r²SCAN", "program": "dft", "energy_above_hull_meV_per_atom": 40, "magnetic_order": "antiferromagnetic"}, "notes_on_the_results": {"notes": ["Electrons: 1.79 mₑ along b, 450 along c and 1300 along a, with a harmonic mean of 5.33. Their density-of-states mass, with all bands and valleys, is 11.7 mₑ. At the edge's own wavevector, the next band of its spin lies 0.68 eV higher. Among the states within 0.1 eV of the edge, that vertical distance falls to about 0.60 eV.", "Holes: 9.99 mₑ along b, 62 along a and 150 along c, with a harmonic mean of 24.5. Their density-of-states mass, with all bands and valleys, is 16.9 mₑ. At the edge's own wavevector, the next band of its spin lies 0.14 eV lower. Among the states within 0.1 eV of the edge, that vertical distance falls to about 0.02 eV.", "HSE06 puts a band edge in another valley, so the masses may differ from these.", "The gap of these bands, 1.27 eV, is well under HSE06's, 2.84, so their edges may be other states than the real ones, or have other shapes.", "The magnetic cell is twice as large as the crystal's primitive cell. That folds the bands, so the next band can be the same one, brought from another wavevector."], "on_the_method": {"known_error": "We have no test on magnets or on bands as narrow as its electrons' and holes', whose masses depend strongly on the functional, and whose real carriers often hop as small polarons."}}, "run_times": {"this_property": ["r²SCAN single point with band energies, 5 runs (22 atoms, 120 k-points, spin-polarised): from 22 s (bands at 2 k-points) to 74 s (bands at 320 k-points) on 16 vCPUs (AMD EPYC), summing to 3.8 min.", "BoltzTraP2, band interpolation and Boltzmann transport (22 atoms, 24 bands, 324 irreducible k-points): 10 s on 4 vCPUs (AMD EPYC).", "Together these used 61 vCPU-minutes."]}}